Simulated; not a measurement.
{"formula": "AmTa3O9", "space_group": "P2_1/m", "property": "magnetic ground state among collinear orders", "method": {"name": "r²SCAN", "program": "dft", "known_error": "On compounds of Ce, Yb and the actinides in our tests, it told rightly whether a magnet has a net moment or is an antiferromagnet in 29 of 41, and gave moments to 30 of 43 that have no magnetic order."}, "notes": ["The moments are spins alone, and a site's is that within a sphere whose radius is about 0.4 of its atom's shortest bond.", "The values with spin–orbit coupling rest on a further run, with no atom moved and the spins started along c. All the others leave it out.", "Nearly all the compounds of Am from which the hull is built are copies of like elements' compounds, so a missing competing phase is likelier than usual.", "A partly filled 5f shell has several states in r²SCAN, and a calculation can end in one that is up to 0.1 eV per atom above the lowest, with another gap and another ranking of the magnetic orders. In our tests against measurement, r²SCAN bound trivalent americium too weakly, by about 0.8 eV for each Am atom, and tetravalent by 0.4. So it can make americium divalent where it really isn't.", "The moments on americium are the spins alone, without the orbital moment. In trivalent americium, the usual kind, the orbital moment cancels the spin, so americium may really have no moment.", "r²SCAN puts the filled 5f levels of americium too high and the empty ones too low, so the real gap may be much wider than r²SCAN's, as it was by 1.5 to 2 eV in our tests of three dioxides.", "With spin–orbit coupling a gap in r²SCAN is usually too narrow, so it needn't be nearer the real one than the gap without."], "caution": "Some of these results are doubtful; see the notes after them.", "values": {"magnetic_order": "antiferromagnetic", "kind_of_order_is_decided_in_this_method": true, "net_moment_μB_per_formula_unit": 0.0, "site_moments_μB": {"Am": [5.5, -5.5]}, "with_spin_orbit": {"sizes_of_spin_moments_μB": {"Am": 5.3}}, "without_it_on_the_same_k_points": {"sizes_of_spin_moments_μB": {"Am": 5.5}}, "list_of_orders": [{"order": "spins opposed in all of the Am–Am pairs at 3.91 Å, all at 5.39 Å and all at 8.20 Å", "energy_meV_per_magnetic_atom": -1.3}, {"order": "spins opposed in all of the Am–Am pairs at 3.91 Å, all at 5.39 Å and none at 8.20 Å", "energy_meV_per_magnetic_atom": -1.2}, {"order": "the ground state's order (spins opposed in all of the Am–Am pairs at 3.91 Å, none at 5.39 Å and all at 8.20 Å)", "energy_meV_per_magnetic_atom": -1.1}, {"order": "spins opposed in all of the Am–Am pairs at 3.91 Å, none at 5.39 Å and none at 8.20 Å", "energy_meV_per_magnetic_atom": -1.1}, {"order": "parallel spins", "energy_meV_per_magnetic_atom": 0}]}, "structure": {"cell": {"a": 5.386, "b": 7.538, "c": 8.237, "beta": 92.32}, "sites": [["Am", "2e", 0.0335, 0.25, 0.4421], ["Ta", "2a", 0, 0, 0], ["Ta", "4f", 0.4738, 0.0058, 0.7002], ["O", "2e", 0.0872, 0.25, 0.983], ["O", "2e", 0.356, 0.25, 0.6602], ["O", "2e", 0.4398, 0.25, 0.312], ["O", "4f", 0.1549, 0.5562, 0.7874], ["O", "4f", 0.2638, 0.5348, 0.468], ["O", "4f", 0.3184, 0.5498, 0.1215]], "relaxed_in": "r²SCAN", "starting_structure": "a guess, made by putting other elements into another crystal's structure, with its cell estimated from like compounds, by learned potentials and a fit to DFT's volumes"}, "ground_state": {"method": "r²SCAN", "program": "dft", "energy_above_hull_meV_per_atom": 6}, "notes_on_the_results": {"notes": ["By their coarse meshes of k-points, the list's energies can be several meV off.", "Spins are opposed in all of the Am–Am pairs at 3.91 Å and in none at 5.39 Å. The spins form alternating (010) layers, 3.8 Å apart.", "This is the lowest state found from ten collinear starts. The list's distances and energies, per Am, are from rougher runs with fewer k-points, on the structure relaxed from parallel spins. With the full k-points, and relaxed only where that promised a gain, this state lies 1.1 meV per Am below parallel spins. Relaxing this order promised next to no gain, so its structure is the one to which the parallel start relaxed. The order that is lowest in the list has no final run to set against this one, so the pattern of the opposed spins is in doubt. The list leaves out further states, from −0.4 up."]}}